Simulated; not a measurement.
{"material": "amorphous Hf₀.₉Si₀.₁O₂ on Ga₂AsP", "family": "amorphous insulators on silicon, germanium and other cubic channels", "design": {"channel": "Ga2AsP", "host": "Hf", "guest": "Si", "share": 0.1, "nitrogen": 0}, "what": "one periodic stack of amorphous Hf₀.₉Si₀.₁O₂ and Ga₂AsP(001), with two interfaces", "formula": "Ga48Hf36As20O92P20Si4", "method": "A stack is periodic, with two abrupt interfaces on Ga₂AsP(001), and has no native oxide, interlayer, hydrogen or fixed charge. Both of the channel's faces end in Ga. The insulator has just enough extra anions to take the electrons of the faces' cut bonds. The channel is an unstrained, ordered cell of eight atoms, and not a random alloy. The insulator was melted and quenched between the faces by the learned potential PET-MAD, with every mass set to 25 u, under restraints that keep the channel whole, its back bonds free of anions, the anions apart and the film unpolarised. Then r²SCAN relaxed it for up to about eight steps at one k-point, with the channel's inner planes held, and lined up the two sides by the potentials at their atoms. The insulator's edges are medians over 6 cells of the glass alone, which PET-MAD quenched and r²SCAN relaxed. They are from PBE0 with 1/ε∞ of exact exchange, in one snapshot of PET-MAD's zero-point and 300 K vibrations. The channel's edges are HSE06's at r²SCAN's lattice, with the valence edge raised as spin–orbit coupling raises r²SCAN's. The code is our DFT code, but for the channel's lattice and spin–orbit shift and the glass's ε∞, which are VASP's.", "check_against_measurements": {"summary": "This method failed its check, against internal photoemission from one group on 12 channels and photoemission from seven groups on silicon. Between channels, a change in the insulator's conduction edge over the channel's valence edge was 0.68 eV off (root mean square), where 0.5 was allowed and predicting no change gives 0.70. A change of insulator was 0.69 eV off for electrons, against 0.64, and 0.87 for holes, against 0.92. Without silica, both were about twice as far off as predicting no change. Against internal photoemission, the conduction edges of insulators other than silica lay 0.5 eV too low on silicon, on average, and 0.5 eV too high on germanium. Barriers for holes were 0.7 eV too high on average, and Al₂O₃'s and HfO₂'s on silicon 0.9 to 2.3 eV too high. Nine of the alloy channels weren't compared, SiGe among them. The channel's gap, which the barrier for electrons subtracts, is unchecked, as are the density, the permittivity and the bonds.", "properties": {}}, "caveats": ["The potential feels no long-range field, and it sets where the ions near the interface end up, and so the interface's dipole. Melting eight pairs again in r²SCAN moved their mean barriers by up to 0.7 eV, and the standard errors leave that out.", "A stack has a gap if r²SCAN gives it over 0.3 eV at its one k-point. The others are averaged in, and the mean is unsound if they are the majority.", "By our own rule, a cell is partly crystallised if its cations' strongest Bragg peak is over half a perfect crystal's. Glassy ones have 0.15 to 0.4 of it, and some lie between.", "The hybrid's gaps of these glasses can miss those of real films by about 2 eV either way. Silica's is 9.9 eV against a measured 8.9 (Afanas'ev and Stesmans, 2000)."], "this_stack": {"electron_barrier_ev": 1.661, "hole_barrier_ev": 3.004, "r2scan_gap_at_one_k_point_ev": 2.092}, "mean_of_all_stacks": {"electron_barrier_ev": 1.843, "hole_barrier_ev": 2.821, "percent_with_a_gap": 100.0}, "partly_crystallised": false, "strongest_bragg_peak_of_the_cations": 0.351, "mean_atom_of_the_channel_faces": {"bonds_to_insulator_anions": 2.062, "bonds_to_insulator_cations": 0.062, "bonds_along_the_face": 0.0, "share_with_under_four_bonds": 0.0}, "largest_force_left_ev_angstrom": 0.148, "quench_ps": 13.8, "structure_from_learned_potential": {"lattice_angstrom": [[11.115, 0.0, 0.0], [0.0, 11.115, 0.0], [0.0, 0.0, 30.14]], "sites_fractional": [["Ga", 0.0161, 0.9721, 0.4628], ["Ga", 0.2612, 0.2891, 0.4639], ["Ga", 0.0322, 0.5278, 0.4548], ["Ga", 0.2547, 0.7469, 0.4647], ["Ga", 0.5432, 0.0174, 0.4668], ["Ga", 0.7583, 0.2383, 0.4715], ["Ga", 0.4941, 0.4945, 0.4616], ["Ga", 0.7781, 0.7897, 0.4572], ["P", 0.1306, 0.3824, 0.4129], ["As", 0.3786, 0.1288, 0.4238], ["P", 0.1421, 0.8716, 0.4136], ["As", 0.3826, 0.6304, 0.4142], ["P", 0.6367, 0.3745, 0.422], ["As", 0.8843, 0.1176, 0.4203], ["P", 0.6366, 0.8922, 0.413], ["As", 0.8756, 0.6314, 0.4138], ["Ga", 0.0034, 0.2479, 0.3708], ["Ga", 0.2536, 0.008, 0.3708], ["Ga", 0.0107, 0.7537, 0.3686], ["Ga", 0.2522, 0.5082, 0.3673], ["Ga", 0.5075, 0.2519, 0.3734], ["Ga", 0.7562, 0.0119, 0.3675], ["Ga", 0.51, 0.7565, 0.3691], ["Ga", 0.7448, 0.4995, 0.3706], ["P", 0.125, 0.125, 0.3227], ["As", 0.375, 0.375, 0.3227], ["P", 0.125, 0.625, 0.3227], ["As", 0.375, 0.875, 0.3227], ["P", 0.625, 0.125, 0.3227], ["As", 0.875, 0.375, 0.3227], ["P", 0.625, 0.625, 0.3227], ["As", 0.875, 0.875, 0.3227], ["Ga", 0.0044, 0.0, 0.2766], ["Ga", 0.2456, 0.25, 0.2766], ["Ga", 0.0044, 0.5, 0.2766], ["Ga", 0.2456, 0.75, 0.2766], ["Ga", 0.5044, 0.0, 0.2766], ["Ga", 0.7456, 0.25, 0.2766], ["Ga", 0.5044, 0.5, 0.2766], ["Ga", 0.7456, 0.75, 0.2766], ["P", 0.125, 0.375, 0.2305], ["As", 0.375, 0.125, 0.2305], ["P", 0.125, 0.875, 0.2305], ["As", 0.375, 0.625, 0.2305], ["P", 0.625, 0.375, 0.2305], ["As", 0.875, 0.125, 0.2305], ["P", 0.625, 0.875, 0.2305], ["As", 0.875, 0.625, 0.2305], ["Ga", 0.0044, 0.25, 0.1844], ["Ga", 0.2456, 0.0, 0.1844], ["Ga", 0.0044, 0.75, 0.1844], ["Ga", 0.2456, 0.5, 0.1844], ["Ga", 0.5044, 0.25, 0.1844], ["Ga", 0.7456, 0.0, 0.1844], ["Ga", 0.5044, 0.75, 0.1844], ["Ga", 0.7456, 0.5, 0.1844], ["P", 0.125, 0.125, 0.1383], ["As", 0.375, 0.375, 0.1383], ["P", 0.125, 0.625, 0.1383], ["As", 0.375, 0.875, 0.1383], ["P", 0.625, 0.125, 0.1383], ["As", 0.875, 0.375, 0.1383], ["P", 0.625, 0.625, 0.1383], ["As", 0.875, 0.875, 0.1383], ["Ga", 0.0125, 0.9945, 0.091], ["Ga", 0.2527, 0.239, 0.092], ["Ga", 0.0023, 0.5008, 0.0914], ["Ga", 0.246, 0.7453, 0.0909], ["Ga", 0.5071, 0.0016, 0.0926], ["Ga", 0.75, 0.2421, 0.09], ["Ga", 0.5101, 0.4991, 0.0913], ["Ga", 0.7519, 0.7398, 0.0921], ["P", 0.1224, 0.36, 0.0507], ["As", 0.3869, 0.1221, 0.0414], ["P", 0.1252, 0.8642, 0.0416], ["As", 0.3822, 0.6244, 0.045], ["P", 0.6306, 0.3737, 0.0415], ["As", 0.8807, 0.1108, 0.0439], ["P", 0.6265, 0.8707, 0.0515], ["As", 0.884, 0.6293, 0.0421], ["Ga", 0.9888, 0.2597, 0.0013], ["Ga", 0.265, 0.9767, 0.0], ["Ga", 0.9896, 0.7756, 0.9838], ["Ga", 0.254, 0.4773, 0.0106], ["Ga", 0.4908, 0.2768, 0.9945], ["Ga", 0.7596, 0.9633, 0.0022], ["Ga", 0.5033, 0.7675, 0.0017], ["Ga", 0.7758, 0.4781, 0.998], ["Hf", 0.7605, 0.6867, 0.9303], ["O", 0.0985, 0.2116, 0.683], ["Hf", 0.6347, 0.3703, 0.7272], ["O", 0.2956, 0.9357, 0.892], ["Hf", 0.7428, 0.6837, 0.6247], ["O", 0.0071, 0.2274, 0.9385], ["O", 0.893, 0.3764, 0.9757], ["O", 0.3686, 0.4028, 0.4868], ["O", 0.7554, 0.4201, 0.8475], ["O", 0.6308, 0.2511, 0.6737], ["O", 0.8928, 0.4022, 0.5984], ["Hf", 0.6576, 0.579, 0.8151], ["O", 0.9411, 0.6581, 0.6553], ["Hf", 0.9747, 0.6931, 0.529], ["O", 0.4163, 0.3098, 0.8512], ["O", 0.0676, 0.1953, 0.5838], ["O", 0.1426, 0.4591, 0.5831], ["O", 0.0213, 0.4977, 0.8728], ["Hf", 0.5422, 0.1285, 0.5581], ["O", 0.0607, 0.0462, 0.8831], ["O", 0.1512, 0.5534, 0.9743], ["Hf", 0.7185, 0.8196, 0.7263], ["O", 0.1979, 0.2441, 0.7878], ["O", 0.3378, 0.6187, 0.5744], ["Hf", 0.3828, 0.6106, 0.8582], ["O", 0.993, 0.451, 0.7729], ["Hf", 0.5983, 0.0791, 0.7807], ["O", 0.7815, 0.9503, 0.8795], ["O", 0.7414, 0.7182, 0.7837], ["O", 0.3606, 0.0007, 0.6865], ["O", 0.8396, 0.8438, 0.9691], ["O", 0.7389, 0.6959, 0.8648], ["O", 0.5423, 0.7892, 0.7292], ["O", 0.6214, 0.0332, 0.7118], ["O", 0.6788, 0.0665, 0.9669], ["O", 0.5389, 0.5138, 0.8662], ["O", 0.8461, 0.6972, 0.5729], ["O", 0.5247, 0.9536, 0.5241], ["O", 0.1812, 0.2993, 0.5192], ["Hf", 0.9971, 0.3509, 0.5493], ["O", 0.877, 0.2798, 0.5097], ["O", 0.3807, 0.7569, 0.6395], ["O", 0.1592, 0.7478, 0.6515], ["O", 0.2811, 0.3903, 0.7281], ["Hf", 0.1069, 0.6118, 0.9176], ["O", 0.2596, 0.965, 0.5849], ["O", 0.8249, 0.1751, 0.626], ["O", 0.7496, 0.5027, 0.935], ["O", 0.91, 0.8096, 0.7305], ["Hf", 0.3342, 0.3368, 0.9116], ["O", 0.2848, 0.5163, 0.6553], ["O", 0.477, 0.214, 0.7475], ["O", 0.6316, 0.1438, 0.4943], ["Hf", 0.8849, 0.5492, 0.7133], ["O", 0.9425, 0.9888, 0.798], ["O", 0.4796, 0.9455, 0.7918], ["O", 0.6376, 0.2715, 0.5743], ["O", 0.1197, 0.038, 0.5026], ["Hf", 0.4668, 0.5784, 0.6235], ["O", 0.3462, 0.3635, 0.9788], ["O", 0.124, 0.9019, 0.7107], ["O", 0.0886, 0.6742, 0.7663], ["O", 0.7947, 0.4114, 0.6891], ["Hf", 0.4696, 0.1369, 0.6796], ["Hf", 0.1092, 0.5603, 0.8138], ["Hf", 0.9957, 0.1239, 0.6409], ["Hf", 0.3101, 0.448, 0.5505], ["O", 0.7593, 0.4855, 0.7656], ["O", 0.6109, 0.7138, 0.9617], ["O", 0.8941, 0.0189, 0.6847], ["Hf", 0.0573, 0.8527, 0.7711], ["O", 0.1002, 0.7067, 0.5735], ["O", 0.5636, 0.0656, 0.6223], ["Hf", 0.7325, 0.348, 0.6213], ["O", 0.3758, 0.1763, 0.5494], ["O", 0.9693, 0.5136, 0.5131], ["O", 0.9393, 0.6482, 0.9412], ["O", 0.3631, 0.2713, 0.6614], ["O", 0.6088, 0.1607, 0.843], ["O", 0.7167, 0.2445, 0.7669], ["O", 0.4884, 0.4662, 0.6866], ["O", 0.0283, 0.9584, 0.6196], ["Hf", 0.8568, 0.3325, 0.7954], ["Hf", 0.7279, 0.0479, 0.6588], ["O", 0.2837, 0.5031, 0.9007], ["O", 0.1051, 0.7966, 0.9323], ["Hf", 0.6001, 0.3308, 0.8721], ["Hf", 0.1088, 0.5685, 0.636], ["Hf", 0.818, 0.8507, 0.828], ["O", 0.9744, 0.2179, 0.764], ["O", 0.1232, 0.6535, 0.481], ["Hf", 0.3674, 0.338, 0.7874], ["O", 0.5279, 0.9553, 0.9024], ["O", 0.7479, 0.8592, 0.6543], ["Hf", 0.2043, 0.11, 0.5518], ["O", 0.3306, 0.7929, 0.5176], ["O", 0.4344, 0.4219, 0.5926], ["Si", 0.412, 0.878, 0.9149], ["O", 0.9429, 0.2575, 0.8486], ["O", 0.7202, 0.9457, 0.7812], ["O", 0.3894, 0.8762, 0.9704], ["O", 0.2782, 0.4979, 0.8094], ["Hf", 0.526, 0.7541, 0.5305], ["O", 0.5782, 0.7183, 0.5931], ["O", 0.9896, 0.7894, 0.8366], ["O", 0.5331, 0.4354, 0.7813], ["Hf", 0.2956, 0.8401, 0.6915], ["Hf", 0.9901, 0.8462, 0.6681], ["Si", 0.4599, 0.809, 0.7731], ["O", 0.4923, 0.6963, 0.8086], ["Hf", 0.0541, 0.1213, 0.8156], ["Hf", 0.6668, 0.0648, 0.9032], ["O", 0.1632, 0.9621, 0.8106], ["Hf", 0.1028, 0.32, 0.7322], ["O", 0.4184, 0.7383, 0.9], ["O", 0.0485, 0.4709, 0.6889], ["O", 0.74, 0.6534, 0.6949], ["Si", 0.1133, 0.1355, 0.9221], ["O", 0.5102, 0.2802, 0.93], ["O", 0.1666, 0.0672, 0.964], ["Hf", 0.139, 0.8756, 0.8724], ["O", 0.6545, 0.5211, 0.6225], ["O", 0.5005, 0.5863, 0.511], ["O", 0.9225, 0.8409, 0.4885], ["O", 0.1964, 0.6877, 0.8574], ["Hf", 0.2603, 0.7887, 0.585], ["O", 0.3237, 0.7891, 0.7542], ["O", 0.7412, 0.25, 0.9066], ["O", 0.6786, 0.7537, 0.5016], ["Hf", 0.8802, 0.3618, 0.9063], ["O", 0.2096, 0.2212, 0.8971], ["Si", 0.3539, 0.4061, 0.6811]]}, "structure_after_r2scan": {"lattice_angstrom": [[11.115, 0.0, 0.0], [0.0, 11.115, 0.0], [0.0, 0.0, 30.14]], "sites_fractional": [["Ga", 0.0118, 0.9706, 0.4611], ["Ga", 0.2575, 0.2924, 0.4647], ["Ga", 0.0283, 0.526, 0.4551], ["Ga", 0.2502, 0.7414, 0.4628], ["Ga", 0.5348, 0.0188, 0.4656], ["Ga", 0.7484, 0.237, 0.4705], ["Ga", 0.4906, 0.4935, 0.4622], ["Ga", 0.777, 0.7936, 0.459], ["P", 0.127, 0.3815, 0.4129], ["As", 0.3732, 0.1306, 0.424], ["P", 0.1389, 0.8697, 0.4127], ["As", 0.3785, 0.6253, 0.4135], ["P", 0.6311, 0.3726, 0.4215], ["As", 0.8788, 0.1159, 0.4204], ["P", 0.6322, 0.8893, 0.4133], ["As", 0.8706, 0.631, 0.4152], ["Ga", 0.0008, 0.2453, 0.3708], ["Ga", 0.2511, 0.0068, 0.3706], ["Ga", 0.0073, 0.7506, 0.3688], ["Ga", 0.2484, 0.5052, 0.367], ["Ga", 0.5055, 0.2503, 0.3731], ["Ga", 0.7528, 0.009, 0.3675], ["Ga", 0.5081, 0.7534, 0.3692], ["Ga", 0.7423, 0.4982, 0.3708], ["P", 0.125, 0.125, 0.3227], ["As", 0.375, 0.375, 0.3227], ["P", 0.125, 0.625, 0.3227], ["As", 0.375, 0.875, 0.3227], ["P", 0.625, 0.125, 0.3227], ["As", 0.875, 0.375, 0.3227], ["P", 0.625, 0.625, 0.3227], ["As", 0.875, 0.875, 0.3227], ["Ga", 0.0044, 0.0, 0.2766], ["Ga", 0.2456, 0.25, 0.2766], ["Ga", 0.0044, 0.5, 0.2766], ["Ga", 0.2456, 0.75, 0.2766], ["Ga", 0.5044, 0.0, 0.2766], ["Ga", 0.7456, 0.25, 0.2766], ["Ga", 0.5044, 0.5, 0.2766], ["Ga", 0.7456, 0.75, 0.2766], ["P", 0.125, 0.375, 0.2305], ["As", 0.375, 0.125, 0.2305], ["P", 0.125, 0.875, 0.2305], ["As", 0.375, 0.625, 0.2305], ["P", 0.625, 0.375, 0.2305], ["As", 0.875, 0.125, 0.2305], ["P", 0.625, 0.875, 0.2305], ["As", 0.875, 0.625, 0.2305], ["Ga", 0.0044, 0.25, 0.1844], ["Ga", 0.2456, 0.0, 0.1844], ["Ga", 0.0044, 0.75, 0.1844], ["Ga", 0.2456, 0.5, 0.1844], ["Ga", 0.5044, 0.25, 0.1844], ["Ga", 0.7456, 0.0, 0.1844], ["Ga", 0.5044, 0.75, 0.1844], ["Ga", 0.7456, 0.5, 0.1844], ["P", 0.125, 0.125, 0.1383], ["As", 0.375, 0.375, 0.1383], ["P", 0.125, 0.625, 0.1383], ["As", 0.375, 0.875, 0.1383], ["P", 0.625, 0.125, 0.1383], ["As", 0.875, 0.375, 0.1383], ["P", 0.625, 0.625, 0.1383], ["As", 0.875, 0.875, 0.1383], ["Ga", 0.0093, 0.9976, 0.0909], ["Ga", 0.2488, 0.2417, 0.0917], ["Ga", 0.9996, 0.5034, 0.0915], ["Ga", 0.2428, 0.7477, 0.0909], ["Ga", 0.5032, 0.0052, 0.0923], ["Ga", 0.7459, 0.2446, 0.0898], ["Ga", 0.5067, 0.5018, 0.0911], ["Ga", 0.7473, 0.7438, 0.092], ["P", 0.1159, 0.3615, 0.0503], ["As", 0.38, 0.124, 0.0404], ["P", 0.1181, 0.8644, 0.042], ["As", 0.3769, 0.6262, 0.0447], ["P", 0.6235, 0.3752, 0.0412], ["As", 0.8743, 0.1125, 0.0436], ["P", 0.6203, 0.8732, 0.0509], ["As", 0.8769, 0.6303, 0.0419], ["Ga", 0.978, 0.2642, 0.0012], ["Ga", 0.2531, 0.9797, 0.0001], ["Ga", 0.9774, 0.7738, 0.9845], ["Ga", 0.2459, 0.4816, 0.0104], ["Ga", 0.4814, 0.2799, 0.9936], ["Ga", 0.7515, 0.9671, 0.0013], ["Ga", 0.4937, 0.7713, 0.0013], ["Ga", 0.7643, 0.4825, 0.9971], ["Hf", 0.7488, 0.6908, 0.9291], ["O", 0.0796, 0.21, 0.683], ["Hf", 0.6179, 0.3687, 0.7261], ["O", 0.277, 0.9371, 0.8928], ["Hf", 0.7314, 0.6804, 0.6231], ["O", 0.9903, 0.2284, 0.9384], ["O", 0.8817, 0.3805, 0.9755], ["O", 0.364, 0.4076, 0.4907], ["O", 0.7391, 0.4229, 0.8465], ["O", 0.6145, 0.2506, 0.6723], ["O", 0.8795, 0.3984, 0.5981], ["Hf", 0.6413, 0.5802, 0.8145], ["O", 0.9214, 0.6525, 0.6544], ["Hf", 0.9689, 0.6895, 0.5286], ["O", 0.4, 0.3092, 0.8507], ["O", 0.0534, 0.188, 0.5834], ["O", 0.1285, 0.4502, 0.5848], ["O", 0.0064, 0.4972, 0.8738], ["Hf", 0.5267, 0.1317, 0.5567], ["O", 0.0467, 0.05, 0.8832], ["O", 0.1404, 0.5595, 0.9754], ["Hf", 0.7039, 0.8191, 0.7246], ["O", 0.1807, 0.2433, 0.7879], ["O", 0.3319, 0.6007, 0.5695], ["Hf", 0.3673, 0.6137, 0.8579], ["O", 0.9764, 0.4535, 0.7733], ["Hf", 0.5825, 0.0787, 0.7794], ["O", 0.7623, 0.9468, 0.8786], ["O", 0.7245, 0.7183, 0.7823], ["O", 0.3459, 0.9968, 0.6828], ["O", 0.8296, 0.8459, 0.9687], ["O", 0.7235, 0.6955, 0.8635], ["O", 0.5286, 0.7882, 0.7278], ["O", 0.6051, 0.0331, 0.7101], ["O", 0.6697, 0.0687, 0.9657], ["O", 0.5213, 0.5149, 0.8653], ["O", 0.8387, 0.6845, 0.5718], ["O", 0.5057, 0.9611, 0.5233], ["O", 0.1687, 0.2966, 0.5184], ["Hf", 0.9844, 0.3472, 0.5491], ["O", 0.865, 0.2768, 0.5097], ["O", 0.3604, 0.7499, 0.6361], ["O", 0.1375, 0.7371, 0.6559], ["O", 0.2639, 0.3903, 0.7277], ["Hf", 0.0935, 0.6128, 0.9182], ["O", 0.2416, 0.9547, 0.5813], ["O", 0.8098, 0.1725, 0.6254], ["O", 0.7369, 0.5067, 0.9344], ["O", 0.896, 0.8058, 0.7303], ["Hf", 0.3224, 0.3401, 0.9115], ["O", 0.2697, 0.5136, 0.654], ["O", 0.4606, 0.2114, 0.7465], ["O", 0.6205, 0.145, 0.4933], ["Hf", 0.8658, 0.5473, 0.7128], ["O", 0.9269, 0.9905, 0.7972], ["O", 0.4638, 0.9448, 0.7901], ["O", 0.6276, 0.2708, 0.5718], ["O", 0.1154, 0.042, 0.4994], ["Hf", 0.4545, 0.5738, 0.6215], ["O", 0.3382, 0.3679, 0.9785], ["O", 0.1085, 0.9047, 0.7098], ["O", 0.0793, 0.6784, 0.7682], ["O", 0.7778, 0.4094, 0.6882], ["Hf", 0.4533, 0.1353, 0.6784], ["Hf", 0.0942, 0.5605, 0.8142], ["Hf", 0.9789, 0.1194, 0.6407], ["Hf", 0.2963, 0.4238, 0.5548], ["O", 0.7415, 0.4857, 0.7646], ["O", 0.6005, 0.7155, 0.9612], ["O", 0.8758, 0.0165, 0.6844], ["Hf", 0.0442, 0.8554, 0.7705], ["O", 0.0935, 0.7012, 0.5741], ["O", 0.5482, 0.0665, 0.6203], ["Hf", 0.718, 0.3456, 0.62], ["O", 0.3587, 0.1874, 0.5525], ["O", 0.9649, 0.5093, 0.5133], ["O", 0.9259, 0.6482, 0.941], ["O", 0.345, 0.2693, 0.6619], ["O", 0.5939, 0.16, 0.8416], ["O", 0.7011, 0.2442, 0.766], ["O", 0.4722, 0.4634, 0.6874], ["O", 0.0116, 0.9533, 0.6198], ["Hf", 0.8405, 0.3337, 0.7949], ["Hf", 0.7111, 0.0452, 0.657], ["O", 0.2707, 0.5062, 0.9012], ["O", 0.0895, 0.7983, 0.9326], ["Hf", 0.5849, 0.3307, 0.8702], ["Hf", 0.0914, 0.5638, 0.6364], ["Hf", 0.8014, 0.8508, 0.8264], ["O", 0.957, 0.2198, 0.7637], ["O", 0.1189, 0.6514, 0.4812], ["Hf", 0.351, 0.3381, 0.7872], ["O", 0.5095, 0.964, 0.9027], ["O", 0.7342, 0.8565, 0.6524], ["Hf", 0.1907, 0.106, 0.5512], ["O", 0.3301, 0.7862, 0.5157], ["O", 0.4278, 0.4118, 0.596], ["Si", 0.3963, 0.882, 0.9147], ["O", 0.927, 0.2586, 0.8481], ["O", 0.705, 0.9464, 0.7797], ["O", 0.3772, 0.8785, 0.9703], ["O", 0.2627, 0.4975, 0.8096], ["Hf", 0.5287, 0.7625, 0.529], ["O", 0.566, 0.7169, 0.5922], ["O", 0.9727, 0.7925, 0.8364], ["O", 0.5173, 0.4319, 0.7815], ["Hf", 0.2769, 0.8372, 0.6888], ["Hf", 0.9755, 0.8403, 0.6678], ["Si", 0.4439, 0.8087, 0.771], ["O", 0.4737, 0.6963, 0.8067], ["Hf", 0.038, 0.1235, 0.8153], ["Hf", 0.653, 0.0668, 0.9023], ["O", 0.1478, 0.9633, 0.8106], ["Hf", 0.0859, 0.3198, 0.7317], ["O", 0.4064, 0.7435, 0.8985], ["O", 0.0309, 0.4685, 0.6895], ["O", 0.7224, 0.6522, 0.6939], ["Si", 0.098, 0.137, 0.923], ["O", 0.4985, 0.2822, 0.9289], ["O", 0.1472, 0.0671, 0.9654], ["Hf", 0.121, 0.8771, 0.8727], ["O", 0.6419, 0.5188, 0.6216], ["O", 0.5315, 0.6034, 0.5029], ["O", 0.9259, 0.8401, 0.4889], ["O", 0.1801, 0.689, 0.8581], ["Hf", 0.2564, 0.7782, 0.5792], ["O", 0.3084, 0.7906, 0.7512], ["O", 0.7266, 0.2522, 0.9051], ["O", 0.6875, 0.794, 0.508], ["Hf", 0.8662, 0.3642, 0.9061], ["O", 0.1972, 0.2238, 0.9004], ["Si", 0.3376, 0.4055, 0.6808]]}, "definitions": "The barrier for holes is the channel's valence edge less the insulator's, and that for electrons is the insulator's conduction edge less the channel's. By our own rule, the glass's valence edge passes over one filled level for every 20 anions, which in oxides usually puts it 0.2 to 0.7 eV under the highest, and with nitrogen can put it further. Its conduction edge passes over up to as many empty levels that are spread over fewer than ten atoms.", "run_times": ["r²SCAN and HSE06 on the channel's crystal in our DFT code (8 atoms): 49 s on 16 vCPUs (AMD EPYC).", "melt, quench and vibrations of the glass with PET-MAD, 6 runs (99 atoms): 1,576 to 2,757 s each on 4 vCPUs (AMD EPYC).", "r²SCAN relaxation of the glass in our DFT code, 6 runs (99 atoms): 158 to 299 s each on 16 vCPUs (AMD EPYC, Intel Xeon).", "levels of the glass in our DFT code, once with HSE06 and twice with dielectric-dependent PBE0, 6 runs (99 atoms): 419 to 753 s each on 16 vCPUs (AMD EPYC, Intel Xeon).", "melt and quench of the insulator on the channel with PET-MAD, 10 runs (220 atoms): 624 to 1,496 s each on 16 vCPUs (AMD EPYC, Intel Xeon).", "r²SCAN relaxation of the stack in our DFT code, 10 runs (220 atoms): 265 to 751 s each on 16 vCPUs (AMD EPYC, Intel Xeon)."]}